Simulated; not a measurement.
{"series": "Guests put into the same voids of amorphous Ta₃₆Si₁₄N₅₀, in which only the guest changes", "guest": "Sb", "host": "amorphous Ta₃₆Si₁₄N₅₀", "what": "One extra Sb atom, put in turn into each cell's roomiest void and the roomiest that lies 4.5 Å or more from that, and the lowest way that was found out of the place in which it comes to rest. That can be the site of a host atom, which it has pushed away. These are single hops, often uphill or with neighbours moving too, and not a path across the film.", "method": "Plane-wave PAW DFT in our DFT code, in neutral cells at the host's own lattice, with a Gaussian smearing of 0.1 eV and no vibrational terms. r²SCAN relaxed the atoms to about 0.025 eV/Å, and ran climbing-image elastic bands to 0.06, at the one k-point (¼, ¼, ¼) and without the program's default test that a top has only one unstable direction. Its energies are single points with a search for lower electronic states, on a shifted 2×2×2 mesh, with a smooth cutoff centred on 510 eV, and are extrapolated to no smearing. PBEsol and RPBE have the same structures, scaled to the host's volume in that functional, with no relaxation or search of their own, so a very low barrier can come out negative. They start from r²SCAN's state, or for a foreign guest from V to Ni afresh, with a moment on it.", "search": "The learned potential PET-MAD-S 1.6 let the guest fall, up to six times, to any lower state that it found within 2 Å or behind a barrier under 0.3 eV. It then pulled it in up to 16 directions until it rested in a well 2 Å or more away, and relaxed up to six of those paths. r²SCAN ran up to four of the lowest. From r²SCAN's start, another learned potential then made bands to up to 32 points around the guest, and r²SCAN ran up to three of the lowest. Where r²SCAN met a lower start, both searches proposed again from there, for up to six rounds in all. r²SCAN's lowest band from the last start that moves the guest 1.8 Å or more is given, with any that ends in a well preferred.", "definitions": "The solution energy is the cell's with the guest, less the host's and that of an atom of the guest's element. Where the host relaxed to a lower state once the guest was taken out, that state is the reference (host_settled_by_eV). The barrier is the path's top over its start, and the top over the element is the sum of those two. Any settling of the glass along the path counts in its top and end. Where the guest's resting place includes the chief moves of a still lower state, which the same cell reached once a guest was taken out in another run, that one is the reference (host_settled_in_another_run_by_eV). An element's reference is its crystal, relaxed in each functional: rhombohedral Sb. A rate is (kT/h) exp(−barrier/kT), with that prefactor assumed, for a guest that is already at the start. It ignores the hop back, and so is no rate of diffusion. Neighbours lie within 0.45 Å of the sum of the two covalent radii. Charges and volumes are Bader's, and are null where the program warned of unstable basins at or beside the guest, and for Be, whose charges proved erratic. Moments are Hirshfeld's, and in a host that is otherwise no magnet a small one on the cell alone may be an artefact. atoms_near lists those within 3.6 Å of the guest, by their x, y and z from it in Å. band is at the one k-point, and gives each image's distance of the guest from its start in Å, and its energy in eV. Of the other bands, an unfinished one was usually stopped as too high, so its top is no saddle, and one to no well ends under 0.05 eV below its top. band's_warnings are the program's own codes. estimated_change_at_a_relaxed_volume_eV comes from the pressures and the bulk modulus, and isn't included in any value.", "lab_check": "This missed its check. It rests on three loose measurements of Cu's activation energy, with a mark of 25% on average. The last probably includes the energy of solution, and our mean top over the element is 58% under it. We found no value that we could use for amorphous Ta–N, Ta–Si–N, Ti–Si–N, W–N or a carbide. In 32 scored cases in metallic glasses the same barrier was on average 53% off, and too low in all. So these single hops' barriers and rates shouldn't be taken for those of long-range diffusion. No solution energy was checked.", "known_errors": "Sites differ, so in nitrides and carbides a case's mean solution energy has a standard error of about 0.24 eV (34% of its typical size), and its mean barrier one of 0.23 eV (18%). In other hosts those are 0.16 eV (26%) and 0.18 eV (16%). A missed path leaves a barrier too high, and a missed site leaves a solution energy too high and usually its barrier too low. A settling of the glass that no run exposed counts as binding, and leaves a solution energy too low. The later rounds of the search lowered the first round's top by over 0.1 eV in 161 of 791 voids. In 5% of hops the motion across the top is chiefly the host's, so the barrier of the guest's own step may differ. In 15 cases, a search twice as hard from another seed moved 90 solution energies by a mean of 0.24 eV (31% of their mean size): 22 down and 14 up by over 0.1 eV, and at worst by 2.0. It moved 88 barriers by a mean of 0.29 eV (22% of their mean size): 22 down and 24 up by over 0.1 eV, and at worst by 2.5. It moved those 15 cases' mean barriers by a mean of 0.16 eV (12% of their mean size). Going from the one k-point to the mesh moved 1309 barriers of voids and vacancies by a mean of 0.05 eV (5% of their mean size), and a 3×3×3 mesh then moved 16 voids' barriers by a mean of 0.02 eV (1% of their mean size). VASP's r²SCAN, on the same structures, differed from 23 barriers by a mean of 0.005 eV (0.5% of their mean size). The test of a top's order left 13 voids' barriers unchanged, 12 of them in metallic glasses. Three more, in trial cells of nitrides, gave no comparison, as the repeat found a lower start. No larger cell was tried.", "the_host": {"cells": "3 periodic cells with no surface, chosen from four or five for a low energy and no strong Bragg peak, though so small a cell can be partly ordered or demixed. Learned potentials quenched them from the melt (NEP89, under 1 GPa, at about 500 K/ps; PET-MAD-S 1.6 at about 200 K/ps), with springs to keep hot anions from pairing. The learned PET-MAD-S 1.6 annealed each briefly and kept whichever of 320 or more local disturbances, swaps of unlike atoms among them, lowered it, and r²SCAN relaxed it to about zero stress. Such a glass can still settle further, and a deposited film can be more porous, less pure or crystalline.", "atoms_in_a_cell": {"N": 56, "Si": 16, "Ta": 40}, "in_r²SCAN_without_spin": {"density_g_cm3": 10.23, "one_cell's_rough_bulk_modulus_GPa": 190, "states_at_the_Fermi_level_per_eV_and_atom": 0.2}}, "over_the_voids": {"solution_energy_eV": {"count": 6, "r²SCAN's_range": [3.19], "r²SCAN's_standard_error": 0.29, "methods'_agreement_beyond_0.05_eV": {"on_each_member's_sign": {"agree": 6, "disagree": 0}, "on_each_pair's_order": {"agree": 14, "disagree": 0, "too_close_to_tell": 1}}}, "barrier_eV": {"count": 6, "r²SCAN's_range": [0.49, 2.74], "r²SCAN's_standard_error": 0.35, "methods'_agreement_beyond_0.05_eV": {"on_each_member's_sign": {"agree": 6, "disagree": 0}, "on_each_pair's_order": {"agree": 13, "disagree": 0, "too_close_to_tell": 2}}}, "top_over_the_element_eV": {"count": 6, "r²SCAN's_range": [3.49, 5.01], "r²SCAN's_standard_error": 0.22, "methods'_agreement_beyond_0.05_eV": {"on_each_member's_sign": {"agree": 6, "disagree": 0}, "on_each_pair's_order": {"agree": 13, "disagree": 1, "too_close_to_tell": 1}}}}, "voids": [{"cell": 1, "doubts": ["Some of these results are doubtful; see the notes after them."], "solution_energy_eV": {"PBEsol": 0.68, "RPBE": 1.44}, "barrier_eV": {"r²SCAN": 2.74, "PBEsol": 2.44, "RPBE": 2.31}, "top_over_the_element_eV": {"r²SCAN": 4.06, "PBEsol": 3.12, "RPBE": 3.75}, "end_over_start_eV": {"r²SCAN": 2.66, "RPBE": 2.21}, "log10_of_the_hop's_rate_per_s": {"100 °C": {"r²SCAN": -24.1, "PBEsol": -20.0, "RPBE": -18.2, "spread": 5.9}, "400 °C": {"r²SCAN": -7.3, "PBEsol": -5.1, "RPBE": -4.1, "spread": 3.2}}, "host_settled_by_eV": {"r²SCAN": 0.78}, "in_r²SCAN": {"start's_distance_from_the_void_Å": 0.3, "at_the_start": {"neighbours": {"N": {"count": 2, "shortest_Å": 2.26, "mean_Å": 2.31}, "Ta": {"count": 5, "shortest_Å": 2.79, "mean_Å": 2.97}}, "charge_e": 0.1, "volume_Å³": 22.0, "moment_μB": 0.0}, "host_atoms_displaced_over_1_Å_at_the_start": {"N": 3, "Ta": 1}, "rise_in_the_cell's_pressure_on_insertion_GPa": 1.19, "estimated_change_at_a_relaxed_volume_eV": {"solution_energy": 0.0, "barrier": -0.07}, "at_the_top": {"neighbours": {"N": {"count": 2, "shortest_Å": 2.21, "mean_Å": 2.23}, "Si": {"count": 1, "shortest_Å": 2.82, "mean_Å": 2.82}, "Ta": {"count": 4, "shortest_Å": 2.75, "mean_Å": 3.26}}, "charge_e": 0.75, "volume_Å³": 22.1, "moment_μB": 0.0}, "moving_most_across_the_top": "the guest", "at_the_end": {"neighbours": {"N": {"count": 3, "shortest_Å": 2.26, "mean_Å": 2.37}, "Si": {"count": 1, "shortest_Å": 2.71, "mean_Å": 2.71}, "Ta": {"count": 4, "shortest_Å": 2.67, "mean_Å": 3.1}}, "charge_e": 0.82, "volume_Å³": 20.7, "moment_μB": 0.0}, "jump_Å": 2.3, "neighbours_left_behind": 5, "other_atoms_that_moved_over_1_Å": [], "band": [[0.0, 0.0], [0.2, 0.12], [0.7, 0.69], [1.2, 1.33], [1.6, 1.99], [2.0, 2.8], [2.3, 2.68]], "other_bands'_tops_eV": ["2.80", "3.27 (to no well)", "2.93 (unfinished)", "3.27 (unfinished)", "4.35 (unfinished)"], "moved_with_spin": false, "rise_in_the_cell's_pressure_from_start_to_top_GPa": 1.36}, "notes_on_the_results": {"doubts": ["The host settled by 0.8 eV around this guest, so its cell is no longer quite the one that other guests met."]}}, {"cell": 1, "solution_energy_eV": {"r²SCAN": 1.9, "PBEsol": 1.28, "RPBE": 1.95}, "barrier_eV": {"r²SCAN": 2.57, "PBEsol": 2.26, "RPBE": 2.32}, "top_over_the_element_eV": {"r²SCAN": 4.47, "PBEsol": 3.55, "RPBE": 4.27}, "end_over_start_eV": {"r²SCAN": 2.0, "PBEsol": 1.54, "RPBE": 1.72}, "log10_of_the_hop's_rate_per_s": {"100 °C": {"r²SCAN": -21.8, "PBEsol": -17.7, "RPBE": -18.5, "spread": 4.1}, "400 °C": {"r²SCAN": -6.1, "PBEsol": -3.8, "RPBE": -4.2, "spread": 2.3}}, "in_r²SCAN": {"start's_distance_from_the_void_Å": 0.7, "at_the_start": {"neighbours": {"N": {"count": 1, "shortest_Å": 2.11, "mean_Å": 2.11}, "Si": {"count": 1, "shortest_Å": 2.8, "mean_Å": 2.8}, "Ta": {"count": 6, "shortest_Å": 2.84, "mean_Å": 3.03}}, "charge_e": 0.09, "volume_Å³": 21.4, "moment_μB": 0.0}, "host_atoms_displaced_over_1_Å_at_the_start": {"N": 1}, "rise_in_the_cell's_pressure_on_insertion_GPa": 1.51, "estimated_change_at_a_relaxed_volume_eV": {"solution_energy": -0.09, "barrier": 0.07}, "at_the_top": {"neighbours": {"N": {"count": 2, "shortest_Å": 2.17, "mean_Å": 2.18}, "Ta": {"count": 6, "shortest_Å": 2.65, "mean_Å": 3.0}}, "charge_e": 0.29, "volume_Å³": 21.5, "moment_μB": 0.0}, "moving_most_across_the_top": "the guest", "at_the_end": {"neighbours": {"Si": {"count": 2, "shortest_Å": 2.47, "mean_Å": 2.57}, "Ta": {"count": 3, "shortest_Å": 2.67, "mean_Å": 2.71}}, "charge_e": -0.35, "volume_Å³": 21.5, "moment_μB": 0.0}, "jump_Å": 3.24, "neighbours_left_behind": 5, "other_atoms_that_moved_over_1_Å": ["N 1.8", "N 1.3", "N 1.2", "Si 1.2"], "band": [[0.0, 0.0], [0.0, 0.0], [0.2, 0.03], [0.2, 0.59], [0.2, 1.9], [1.1, 2.69], [2.3, 1.56], [2.4, 2.17], [3.0, 1.86], [3.2, 1.8], [3.2, 1.95]], "band's_warnings": ["neb_end_point"], "other_bands'_tops_eV": ["2.74", "2.74", "4.05 (unfinished)"], "moved_with_spin": false, "rise_in_the_cell's_pressure_from_start_to_top_GPa": -0.9}}, {"cell": 2, "solution_energy_eV": {"r²SCAN": 3.0, "PBEsol": 2.12, "RPBE": 2.82}, "barrier_eV": {"r²SCAN": 0.49, "PBEsol": 0.21, "RPBE": 0.42}, "top_over_the_element_eV": {"r²SCAN": 3.49, "PBEsol": 2.33, "RPBE": 3.23}, "end_over_start_eV": {"r²SCAN": -0.58, "PBEsol": -0.56, "RPBE": -0.65}, "log10_of_the_hop's_rate_per_s": {"100 °C": {"r²SCAN": 6.3, "PBEsol": 10.0, "RPBE": 7.3, "spread": 3.7}, "400 °C": {"r²SCAN": 9.5, "PBEsol": 11.5, "RPBE": 10.0, "spread": 2.0}}, "host_settled_in_another_run_by_eV": {"r²SCAN": 0.68}, "in_r²SCAN": {"start's_distance_from_the_void_Å": 1.0, "at_the_start": {"neighbours": {"N": {"count": 3, "shortest_Å": 2.18, "mean_Å": 2.29}, "Ta": {"count": 6, "shortest_Å": 2.85, "mean_Å": 3.14}}, "charge_e": 0.78, "volume_Å³": 19.6, "moment_μB": 0.0}, "host_atoms_displaced_over_1_Å_at_the_start": {"Si": 1}, "rise_in_the_cell's_pressure_on_insertion_GPa": 1.78, "estimated_change_at_a_relaxed_volume_eV": {"solution_energy": -0.08, "barrier": 0.05}, "at_the_top": {"neighbours": {"N": {"count": 1, "shortest_Å": 2.07, "mean_Å": 2.07}, "Si": {"count": 1, "shortest_Å": 2.53, "mean_Å": 2.53}, "Ta": {"count": 6, "shortest_Å": 2.76, "mean_Å": 3.1}}, "charge_e": null, "moment_μB": 0.0}, "moving_most_across_the_top": "the guest", "at_the_end": {"neighbours": {"Si": {"count": 2, "shortest_Å": 2.49, "mean_Å": 2.64}, "Ta": {"count": 5, "shortest_Å": 2.66, "mean_Å": 2.98}}, "charge_e": null, "moment_μB": 0.0}, "jump_Å": 3.35, "neighbours_left_behind": 9, "other_atoms_that_moved_over_1_Å": ["Ta 1.3"], "band": [[0.0, 0.0], [0.1, 0.11], [0.1, 0.12], [0.5, 0.31], [1.2, 0.28], [1.3, 0.29], [1.8, 0.57], [2.3, 0.34], [2.9, -0.12], [3.3, -0.55], [3.4, -0.52]], "band's_warnings": ["neb_end_point"], "other_bands'_tops_eV": ["0.58", "0.64", "1.07 (unfinished)", "1.52 (unfinished)", "2.26 (unfinished)"], "moved_with_spin": false, "rise_in_the_cell's_pressure_from_start_to_top_GPa": -0.69}}, {"cell": 2, "doubts": ["Some of these results are doubtful; see the notes after them."], "solution_energy_eV": {"r²SCAN": 3.19, "PBEsol": 2.29, "RPBE": 3.14}, "barrier_eV": {"r²SCAN": 1.82, "PBEsol": 1.82, "RPBE": 1.54}, "top_over_the_element_eV": {"r²SCAN": 5.01, "PBEsol": 4.11, "RPBE": 4.69}, "end_over_start_eV": {"r²SCAN": 1.47, "PBEsol": 1.78, "RPBE": 1.27}, "log10_of_the_hop's_rate_per_s": {"100 °C": {"r²SCAN": -11.7, "PBEsol": -11.7, "RPBE": -8.0, "spread": 3.7}, "400 °C": {"r²SCAN": -0.5, "PBEsol": -0.5, "RPBE": 1.6, "spread": 2.1}}, "host_settled_by_eV": {"r²SCAN": 1.14}, "in_r²SCAN": {"start's_distance_from_the_void_Å": 0.4, "at_the_start": {"neighbours": {"N": {"count": 2, "shortest_Å": 2.25, "mean_Å": 2.35}, "Si": {"count": 1, "shortest_Å": 2.87, "mean_Å": 2.87}, "Ta": {"count": 6, "shortest_Å": 2.81, "mean_Å": 3.0}}, "charge_e": 0.07, "volume_Å³": 20.8, "moment_μB": 0.0}, "host_atoms_displaced_over_1_Å_at_the_start": {"N": 4}, "rise_in_the_cell's_pressure_on_insertion_GPa": 1.81, "estimated_change_at_a_relaxed_volume_eV": {"solution_energy": -0.04, "barrier": -0.16}, "at_the_top": {"neighbours": {"N": {"count": 2, "shortest_Å": 2.19, "mean_Å": 2.29}, "Ta": {"count": 5, "shortest_Å": 2.71, "mean_Å": 2.9}}, "charge_e": 0.06, "volume_Å³": 22.6, "moment_μB": 0.0}, "moving_most_across_the_top": "N, 3.4 Å from the guest", "at_the_end": {"neighbours": {"Ta": {"count": 6, "shortest_Å": 2.66, "mean_Å": 2.85}}, "charge_e": -0.73, "volume_Å³": 25.7, "moment_μB": 0.0}, "jump_Å": 2.81, "neighbours_left_behind": 6, "other_atoms_that_moved_over_1_Å": ["N 2.5", "Ta 1.2", "N 1.1", "N 1.1"], "band": [[0.0, 0.0], [0.1, 0.26], [0.5, 1.09], [0.8, 1.91], [0.7, 1.55], [0.7, 1.62], [0.9, 1.81], [1.1, 1.31], [1.3, 1.67], [1.9, 1.9], [2.8, 1.62]], "band's_warnings": ["neb_end_point"], "other_bands'_tops_eV": ["3.91 (unfinished)", "3.92 (unfinished)", "4.43 (unfinished)", "2.01 (unfinished)"], "moved_with_spin": false, "rise_in_the_cell's_pressure_from_start_to_top_GPa": 1.62}, "notes_on_the_results": {"doubts": ["The motion across the top is chiefly that of other atoms, so the barrier of the hopping atom's own step may differ.", "The host settled by 1.1 eV around this guest, so its cell is no longer quite the one that other guests met."]}}, {"cell": 3, "barrier_eV": {"PBEsol": 2.25, "RPBE": 2.14}, "end_over_start_eV": {"PBEsol": 1.01, "RPBE": 0.9}, "log10_of_the_hop's_rate_per_s": {"100 °C": {"r²SCAN": -19.2, "PBEsol": -17.5, "RPBE": -15.9, "spread": 3.3}, "400 °C": {"r²SCAN": -4.6, "PBEsol": -3.7, "RPBE": -2.8, "spread": 1.8}}, "in_r²SCAN": {"start's_distance_from_the_void_Å": 1.4, "at_the_start": {"neighbours": {"Si": {"count": 2, "shortest_Å": 2.54, "mean_Å": 2.56}, "Ta": {"count": 3, "shortest_Å": 2.67, "mean_Å": 2.78}}, "charge_e": -0.48, "volume_Å³": 24.9, "moment_μB": 0.0}, "host_atoms_displaced_over_1_Å_at_the_start": {"N": 2}, "rise_in_the_cell's_pressure_on_insertion_GPa": 1.06, "estimated_change_at_a_relaxed_volume_eV": {"solution_energy": -0.03, "barrier": -0.08}, "at_the_top": {"neighbours": {"Si": {"count": 1, "shortest_Å": 2.44, "mean_Å": 2.44}, "Ta": {"count": 3, "shortest_Å": 2.67, "mean_Å": 2.81}}, "charge_e": -0.36, "volume_Å³": 25.8, "moment_μB": 0.0}, "moving_most_across_the_top": "Si, 2.4 Å from the guest", "at_the_end": {"neighbours": {"Si": {"count": 1, "shortest_Å": 2.64, "mean_Å": 2.64}, "Ta": {"count": 6, "shortest_Å": 2.71, "mean_Å": 2.96}}, "charge_e": -0.43, "volume_Å³": 25.1, "moment_μB": 0.0}, "jump_Å": 1.96, "neighbours_left_behind": 2, "other_atoms_that_moved_over_1_Å": ["Si 2.4"], "band": [[0.0, 0.0], [0.2, 0.26], [0.4, 1.65], [0.3, 2.42], [0.1, 1.95], [0.4, 1.51], [0.7, 1.4], [1.5, 1.4], [2.0, 1.37], [2.0, 1.46], [2.0, 1.27]], "other_bands'_tops_eV": ["2.57", "3.51 (unfinished)", "4.29 (unfinished)"], "moved_with_spin": false, "rise_in_the_cell's_pressure_from_start_to_top_GPa": 1.05}}, {"cell": 3, "log10_of_the_hop's_rate_per_s": {"100 °C": {"r²SCAN": -5.0, "PBEsol": -3.6, "RPBE": -5.8, "spread": 2.2}, "400 °C": {"r²SCAN": 3.2, "PBEsol": 4.0, "RPBE": 2.8, "spread": 1.2}}, "in_r²SCAN": {"start's_distance_from_the_void_Å": 1.4, "at_the_start": {"neighbours": {"Si": {"count": 1, "shortest_Å": 2.71, "mean_Å": 2.71}, "Ta": {"count": 5, "shortest_Å": 2.71, "mean_Å": 3.0}}, "charge_e": -0.23, "volume_Å³": 24.1, "moment_μB": 0.0}, "host_atoms_displaced_over_1_Å_at_the_start": {"N": 2}, "rise_in_the_cell's_pressure_on_insertion_GPa": 3.6, "estimated_change_at_a_relaxed_volume_eV": {"solution_energy": -0.32, "barrier": 0.09}, "at_the_top": {"neighbours": {"Ta": {"count": 5, "shortest_Å": 2.71, "mean_Å": 2.9}}, "charge_e": -0.55, "volume_Å³": 25.7, "moment_μB": 0.0}, "moving_most_across_the_top": "N, 3.2 Å from the guest", "at_the_end": {"neighbours": {"Ta": {"count": 4, "shortest_Å": 2.68, "mean_Å": 2.77}}, "charge_e": -0.39, "volume_Å³": 24.9, "moment_μB": 0.0}, "jump_Å": 1.96, "neighbours_left_behind": 3, "other_atoms_that_moved_over_1_Å": ["Ta 1.5", "Ta 1.3", "N 1.2", "N 1.1", "N 1.1", "N 1.0"], "band": [[0.0, 0.0], [0.6, 0.59], [1.2, 1.39], [1.4, 0.95], [1.3, 0.29], [1.3, -0.01], [1.4, 0.13], [1.5, 0.19], [1.8, 0.26], [1.9, 0.87], [2.0, -0.06]], "other_bands'_tops_eV": ["2.96 (unfinished)", "3.54 (unfinished)"], "moved_with_spin": false, "rise_in_the_cell's_pressure_from_start_to_top_GPa": -0.54}}], "run_times": ["a search for paths on the learned potential PET-MAD-S 1.6 (113 atoms): 5,605 s on 16 vCPUs (AMD EPYC).", "r²SCAN relaxations and elastic bands in our DFT code, for a guest in a void, 15 runs (113 atoms): 46 to 153 s each on one H100.", "searches for saddles and their ends with a learned potential, and not DFT, 7 runs (113 atoms): 53 to 245 s each on one shared H100.", "a search for paths on the learned potential PET-MAD-S 1.6, 2 runs (113 atoms): 2,256 to 2,939 s each on 4 vCPUs (AMD EPYC, Intel Xeon).", "searches for lower electronic states, and single points in r²SCAN, PBEsol and RPBE, in our DFT code, 10 runs (112 to 113 atoms): 39 to 123 s each on one H100.", "r²SCAN relaxation of an element's crystal in our DFT code (2 atoms): 18 s on 8 vCPUs (AMD EPYC).", "PBEsol relaxation of an element's crystal in our DFT code (2 atoms): 12 s on 8 vCPUs (AMD EPYC).", "RPBE relaxation of an element's crystal in our DFT code (2 atoms): 16 s on 8 vCPUs (AMD EPYC).", "searches for lower electronic states, and single points in r²SCAN, PBEsol and RPBE, in our DFT code, 2 runs (112 atoms): 42 to 57 s each on one H200."]}